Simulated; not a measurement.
{"molecule": "NiCl(OH)", "what": "The cross section and rate for the ionisation of chloro(hydroxo)nickel by electrons, with its polarisability, in the gas", "formula": "HClNiO", "ligands": {"OH": "hydroxo"}, "about": "Each species is calculated as one molecule in vacuum, in its lowest form found. Molecules are chosen to fill series, and some have never been made.", "series": ["The ions of MCl(OH), in the gas", "The ions of Ni(OH)X, in the gas", "The ions of NiClX, in the gas", "The ions of NiCl₂₋ₙ(OH)ₙ, in the gas"], "method": {"structure": "The lowest form found of the neutral, a triplet, from starts that the learned potential OrbMol-v2 proposed. It was relaxed in ωB97X-D3(BJ), in PySCF.", "cross_section": "The binary-encounter-Bethe (BEB) model of Kim and Rudd (Phys. Rev. A 50, 3954), a formula with no fitted constant, on the binding and kinetic energies of Hartree–Fock orbitals from PySCF 2.15.1. Those are in def2-TZVP. The level with the largest share (30%) of the orbital that ωB97X-D3(BJ)'s ion lacks is moved to ωB97M-V's vertical ionisation energy, as is any that lies above that, and the others keep Hartree–Fock's energies, which are often too deep. The rates depend strongly on those levels, so they're rougher than the peak. It's the total over all the ions that a collision gives, but leaves out excitation followed by autoionisation. Orbitals of like energies are listed together. Atoms beyond Ne have that basis uncontracted, and SBKJC core potentials, after Huo and Kim (Chem. Phys. Lett. 319, 576). Ionisation from those cores is left out.", "on_G₀W₀'s_levels": "The same sum, on ωB97X-D3(BJ)'s orbitals in that basis, with their binding energies from PySCF's G₀W₀ (density-fitted, by analytic continuation), and with no level moved. Each estimates a band of the photoelectron spectrum, without spin–orbit coupling, though beyond about 20 eV a real band often breaks up into satellites. Levels that DFT puts deeper than 40 eV only keep DFT's energies, and are marked so. A level's make-up is Löwdin's, in the free atoms' orbitals. Each spin has levels of its own, which only roughly stand for the ion's multiplets.", "dipole_and_polarisability": "ωB97M-V without its VV10 term, in PySCF, with all electrons in x2c-TZVPPall and diffuse functions. The polarisability is the electronic part alone, from the dipole in small static fields."}, "checks_against_measurements": ["On 1 measured peak cross section of a transition metal's compound, BEB on Hartree–Fock's levels is off by 0.30 Å² (2.0%), but that is too few to judge. BEB on G₀W₀'s levels is off by 9.7%.", "The rates, and the cross sections away from the peak, aren't checked.", "On 23 measured first photoelectron bands of transition metals' compounds (mostly closed shells), G₀W₀ is off by a mean of 0.25 eV (2.6%) and at most 0.7 eV, which passes the limit of 5% that was set beforehand. Their deeper levels aren't checked.", "On 16 measured polarisabilities (of hydrides, halides, three metallocenes and OsO4), ωB97M-V is off by a mean of 0.31 Å³ (3.6%), which passes the limit of 6% that was set beforehand, as do its trends. It had no case like this one, so this counts as unchecked."], "doubts": ["Some of these results are doubtful; see the notes after them."], "vertical_ionisation_energy_eV": {"ωB97M-V": 10.99, "PBE0-D3(BJ)": 10.63, "r²SCAN-D4": 10.33, "B2GP-PLYP-D3(BJ)": 11.3, "CCSD(T)": 11.1}, "Hartree–Fock_orbitals_[binding_eV,kinetic_eV,electrons]": [[12.2, 33.5, 3], [12.3, 23.4, 1], [13.1, 58.0, 2], [13.2, 48.4, 2], [13.6, 47.3, 1], [13.7, 58.1, 1], [16.3, 127.7, 1, "moved to the ionisation energy"], [16.8, 94.5, 1], [18.0, 239.3, 1], [18.6, 217.6, 1], [19.9, 149.1, 1], [20.3, 244.2, 2], [21.2, 205.9, 1], [22.2, 235.7, 2], [28.8, 16.8, 1], [28.9, 18.9, 1], [35.0, 74.3, 2], [87.5, 125.7, 3], [94.6, 127.6, 3], [134.1, 66.3, 1], [140.1, 66.9, 1], [558.5, 794.4, 2]], "BEB_cross_section_Å²": {"12 eV": 0.0194, "15 eV": 0.809, "20 eV": 2.4, "30 eV": 4.69, "50 eV": 6.82, "70 eV": 7.46, "100 eV": 7.54, "200 eV": 6.47, "500 eV": 4.15, "1000 eV": 2.63}, "its_peak": {"eV": 87, "Å²": 7.57}, "BEB_rate_coefficient_for_Maxwellian_electrons_m³_per_s": {"kT = 2 eV": {"value": 1e-16, "with_the_methods'_highest_and_lowest_ionisation_energies": [9.8e-17, 1.1e-16]}, "kT = 3 eV": {"value": 1.1e-15, "with_the_methods'_highest_and_lowest_ionisation_energies": [1e-15, 1.1e-15]}, "kT = 5 eV": {"value": 8.1e-15, "with_the_methods'_highest_and_lowest_ionisation_energies": [8.1e-15, 8.3e-15]}, "kT = 10 eV": {"value": 4.7e-14, "with_the_methods'_highest_and_lowest_ionisation_energies": [4.6e-14, 4.7e-14]}}, "on_G₀W₀'s_levels": {"G₀W₀_levels_[binding_eV,kinetic_eV,electrons,make-up]": [[11.4, 55.1, 1, "79% Cl 3p"], [11.4, 58.5, 2, "76% Cl 3p"], [11.6, 31.6, 1, "76% Cl 3p, 21% O 2p"], [11.7, 152.0, 1, "56% Ni 3d, 22% O 2p"], [11.9, 73.0, 1, "41% Cl 3p, 39% O 2p"], [12.2, 91.3, 2, "55% O 2p, 24% Ni 3d"], [12.3, 58.9, 1, "71% O 2p, 24% Cl 3p"], [12.4, 58.0, 1, "63% Cl 3p"], [12.4, 214.9, 1, "89% Ni 3d"], [13.0, 175.4, 1, "70% Ni 3d"], [13.6, 105.0, 1, "34% Ni 3d, 32% Cl 3p"], [13.8, 237.4, 2, "96% Ni 3d"], [14.1, 151.0, 1, "51% Ni 3d, 21% Cl 3p"], [15.5, 214.7, 2, "86% Ni 3d"], [17.6, 81.9, 1, "61% O 2p, 20% Ni 3d"], [18.0, 97.5, 1, "55% O 2p, 28% Ni 3d"], [24.6, 16.8, 2, "93% Cl 3s"], [30.8, 75.4, 2, "77% O 2s"], [75.6, 125.4, 3, "100% Ni 3p", "DFT's"], [78.4, 126.6, 3, "100% Ni 3p", "DFT's"], [116.7, 66.0, 1, "99% Ni 3s", "DFT's"], [119.3, 66.4, 1, "99% Ni 3s", "DFT's"], [523.1, 793.9, 2, "100% O 1s", "DFT's"]], "BEB_cross_section_Å²": {"12 eV": 0.0826, "15 eV": 1.01, "20 eV": 2.67, "30 eV": 5.06, "50 eV": 7.37, "70 eV": 8.15, "100 eV": 8.36, "200 eV": 7.38, "500 eV": 4.84, "1000 eV": 3.09}, "its_peak": {"eV": 96, "Å²": 8.37}, "BEB_rate_coefficient_for_Maxwellian_electrons_m³_per_s": {"kT = 2 eV": 1.3e-16, "kT = 3 eV": 1.3e-15, "kT = 5 eV": 9.2e-15, "kT = 10 eV": 5.1e-14}, "agreement": "Its first level, at 11.35 eV, is 3% above ωB97M-V's vertical ionisation energy. Its peak is 10% above that on Hartree–Fock's levels, and its rate at kT = 3 eV is 20% above theirs."}, "in_ωB97M-V": {"dipole_moment_D": 1.94, "mean_polarisability_Å³": 6.79}, "atoms_in_ωB97X-D3(BJ)_Å": "Ni 0.000 0.000 0.000; Cl -1.762 1.090 -0.173; O 1.368 -1.008 0.262; H 1.499 -1.778 0.816", "notes_on_the_results": {"doubts": ["In B2GP-PLYP-D3(BJ), NiCl(OH)⁺ at the neutral's structure slid away from the electronic state that it started in."]}, "run_times": ["ωB97X-D3(BJ) relaxations of a neutral species, with its vibrations, and its single points in four functionals and with spin–orbit coupling, and its ions at that structure, its Hartree–Fock orbitals and its dipole in small fields, in PySCF (4 atoms): 859 s on 4 vCPUs (AMD EPYC).", "ωB97X-D3(BJ) single points of a neutral and its cation, with the neutral's Hartree–Fock orbitals and G0W0 levels, in PySCF (4 atoms): 92 s on 4 vCPUs (Intel Xeon)."]}